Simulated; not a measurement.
{"formula": "ThAu", "space_group": "Cmcm", "property": "surface energy and work function", "of": {"face": "(1 1 0)", "termination": "Au, with Th at 1.02 Å beneath it as cut"}, "method": {"name": "r²SCAN on a slab", "program": "dft", "known_error": "In our r²SCAN tests, work functions were 0.2 eV too low on average and up to 0.7 (37 faces of 16 crystals), and five elements' mean surface energies within 21% of measurement; compounds' are untested."}, "notes": ["The surface stress is rough: in our test on one face of a metal, it went from 0.8 to 1.9 N/m with the mesh and the thickness.", "The cut breaks 21.0 Th–Au (3.11 to 3.28 Å), 14.0 Th–Th (3.89 to 3.91 Å) and 7.0 Au–Au (2.96 Å) bonds per nm², for the two new faces together.", "The slab is bare and stoichiometric. A learned potential (PET-OMat) chose its cut and starting positions, from which r²SCAN relaxed it. A reconstruction may have been missed, and no other thickness was tried.", "The values leave out spin–orbit coupling."], "caution": "Some of these results are doubtful; see the notes after them.", "values": {"surface_energy_J_per_m2": 1.19, "work_function_eV": 3.6, "tensile_surface_stress_averaged_over_directions_N_per_m": 0.8, "outer_atoms_move_out_from_slab_middle_A": {"Au": -0.35}}, "structure": {"cell": {"a": 3.891, "b": 11.809, "c": 4.588}, "sites": [["Th", "4c", 0, 0.1445, 0.25], ["Au", "4c", 0, 0.4209, 0.25]], "relaxed_in": "r²SCAN", "starting_structure": "a calculated one from the Materials Project", "slab": {"atoms": 12, "thickness_A": 11.1, "surface_cell": {"a": 4.59, "b": 6.22, "gamma": 90.0}}}, "ground_state": {"method": "r²SCAN", "program": "dft", "energy_above_hull_meV_per_atom": 0, "magnetic_order": "ferromagnetic", "kind_of_order_is_decided_in_this_method": false}, "notes_on_the_results": {"notes": ["The slab loses the crystal's weak moments, of up to 0.16 μB, so its energy is counted from the crystal without them. A run can lose moments even where they would lower its energy, so a slab with moments may be lower.", "Another cut of this face gives 1.35 J/m².", "The remaining notes are on the crystal's structure and ground state.", "The magnetic order is undecided, since the lowest states are too close to rank with confidence. DFT often gives a metal weak moments that the real one lacks, so this one's may not be real."]}, "run_times": {"this_property": ["The learned potential PET-OMat, first guess at the structure, which DFT may not use (4 atoms): 11 s on 4 vCPUs (AMD EPYC).", "The learned potential PET-OMat, screening and relaxations of candidate slabs, 3 runs (at most 96 atoms): from 29 s (1 face) to 96 s (12 faces) on 16 vCPUs (AMD EPYC), summing to 2.8 min.", "r²SCAN relaxation in a fixed cell, 6 runs (12 atoms, spin-polarised, cell with vacuum): from 38 s (80 k-points, 5 steps) to 4.8 min (48 k-points, 7 steps) on 16 vCPUs, summing to 15 min.", "r²SCAN single point, 7 runs: from 24 s (12 atoms, 108 k-points, cell with vacuum) to 3.6 min (12 atoms, 108 k-points, spin-polarised, cell with vacuum) on 16 vCPUs, summing to 13 min.", "r²SCAN single point (4 atoms, 1,944 k-points): 62 s on 4 vCPUs (Intel Xeon).", "Together these used 8.3 vCPU-hours.", "These runs were for 4 cuts of its faces together."]}}